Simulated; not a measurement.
{"series": "A free film of body-centred tetragonal (P4₂/mnm) ZnO with (100) faces, at its crystal's own lattice, bare", "what_changes": "the thickness", "about": "These values are gathered from the members' own records, and the series may have further members that aren't given here. A pair of members is compared in the methods that have both. The methods disagree on it if two put it in opposite orders, each by more than any stated margin, and it's otherwise too close to tell if one is within that margin. Signs are counted likewise. A percentage is null where the mean size is within the margin. Agreement between methods doesn't show that they're right.", "quantities": [{"quantity": "the mean surface energy of its two faces, in J/m²", "methods_and_checks": ["Single points, in VASP unless another code is named, on r²SCAN+rVV10 structures that the learned potential PET-MAD searched, at 0 K with static nuclei. One-shot HSE06 is HSE06's energy and levels on r²SCAN+rVV10's orbitals, without self-consistency. r²SCAN+rVV10's bare surface energies, as means over Wulff shapes, against 17 measured on oxides, nearly all by calorimetry on powders: 28% off on average (our mark is 25%), and 7 are too large in size; the changes between them are 79% off (mark 50%), and 37 of 49 go the right way. This missed our marks. The measurements disagree too: monoclinic ZrO2 has 3.45 J/m² by its heat of solution (Radha et al., 2009), and 1.93 by that of adsorbing water (Drazin and Castro, 2015). r²SCAN+rVV10's shifts of the outer atoms, against 18 from diffraction on TiO2, Al2O3, MgO and ZnO: 64% off on average (our mark is 40%), and 12 are too large in size; 16 of 18 have the right sign. This missed our marks. A search with twice the effort, from another seed, found a lower form, by over 0.02 J/m², in 0 of 40 bare films that keep their phase. The largest gain was 0.00 J/m², or 0% of their mean surface energy. The records give the forms so found, but a film with no such start may have missed as much."], "members": [{"member": "2 layers", "r²SCAN+rVV10": 0.857, "r²SCAN": 0.712, "PBEsol": 0.618, "LDA": 0.697, "one-shot HSE06": 0.605, "HSE06": 0.608}, {"member": "3 layers", "r²SCAN+rVV10": 0.911, "r²SCAN": 0.761, "PBEsol": 0.665, "LDA": 0.764, "one-shot HSE06": 0.661, "HSE06": 0.664}, {"member": "4 layers", "r²SCAN+rVV10": 0.92, "r²SCAN": 0.767, "PBEsol": 0.673, "LDA": 0.777, "one-shot HSE06": 0.669, "HSE06": 0.672}, {"member": "5 layers", "r²SCAN+rVV10": 0.923, "r²SCAN": 0.768, "PBEsol": 0.674, "LDA": 0.782, "one-shot HSE06": 0.668}, {"member": "6 layers", "r²SCAN+rVV10": 0.922, "r²SCAN": 0.769, "PBEsol": 0.674, "LDA": 0.779, "one-shot HSE06": 0.67}, {"member": "8 layers", "r²SCAN+rVV10": 0.921, "r²SCAN": 0.766, "PBEsol": 0.672, "LDA": 0.78, "one-shot HSE06": 0.667}], "agreement": {"margin": 0.02, "all methods": {"on_each_member's_sign": {"agree": 6, "disagree": 0}, "on_each_pair's_order": {"agree": 5, "disagree": 0, "too_close_to_tell": 10}}, "r²SCAN against r²SCAN+rVV10": {"on_each_member's_sign": {"agree": 6, "disagree": 0}, "on_each_pair's_order": {"agree": 5, "disagree": 0, "too_close_to_tell": 10}, "mean_difference": -0.152, "mean_absolute_difference_as_percent_of_the_mean_size": 16.7, "mean_absolute_difference_in_changes_between_members_as_percent_of_their_mean_size": 17.9}, "PBEsol against r²SCAN+rVV10": {"on_each_member's_sign": {"agree": 6, "disagree": 0}, "on_each_pair's_order": {"agree": 5, "disagree": 0, "too_close_to_tell": 10}, "mean_difference": -0.246, "mean_absolute_difference_as_percent_of_the_mean_size": 27.1, "mean_absolute_difference_in_changes_between_members_as_percent_of_their_mean_size": 16.5}, "LDA against r²SCAN+rVV10": {"on_each_member's_sign": {"agree": 6, "disagree": 0}, "on_each_pair's_order": {"agree": 5, "disagree": 0, "too_close_to_tell": 10}, "mean_difference": -0.146, "mean_absolute_difference_as_percent_of_the_mean_size": 16.0, "mean_absolute_difference_in_changes_between_members_as_percent_of_their_mean_size": 31.0}, "one-shot HSE06 against r²SCAN+rVV10": {"on_each_member's_sign": {"agree": 6, "disagree": 0}, "on_each_pair's_order": {"agree": 5, "disagree": 0, "too_close_to_tell": 10}, "mean_difference": -0.252, "mean_absolute_difference_as_percent_of_the_mean_size": 27.8, "mean_absolute_difference_in_changes_between_members_as_percent_of_their_mean_size": 9.3}, "HSE06 against r²SCAN+rVV10": {"on_each_member's_sign": {"agree": 3, "disagree": 0}, "on_each_pair's_order": {"agree": 2, "disagree": 0, "too_close_to_tell": 1}, "mean_difference": -0.248, "mean_absolute_difference_as_percent_of_the_mean_size": 27.7, "mean_absolute_difference_in_changes_between_members_as_percent_of_their_mean_size": 3.2}}}, {"quantity": "the film's energy over the compound's usual crystal, in meV per cation", "methods_and_checks": ["Single points, in VASP unless another code is named, on r²SCAN+rVV10 structures that the learned potential PET-MAD searched, at 0 K with static nuclei. One-shot HSE06 is HSE06's energy and levels on r²SCAN+rVV10's orbitals, without self-consistency. r²SCAN+rVV10's bare surface energies, as means over Wulff shapes, against 17 measured on oxides, nearly all by calorimetry on powders: 28% off on average (our mark is 25%), and 7 are too large in size; the changes between them are 79% off (mark 50%), and 37 of 49 go the right way. This missed our marks. The measurements disagree too: monoclinic ZrO2 has 3.45 J/m² by its heat of solution (Radha et al., 2009), and 1.93 by that of adsorbing water (Drazin and Castro, 2015). r²SCAN+rVV10's shifts of the outer atoms, against 18 from diffraction on TiO2, Al2O3, MgO and ZnO: 64% off on average (our mark is 40%), and 12 are too large in size; 16 of 18 have the right sign. This missed our marks. A search with twice the effort, from another seed, found a lower form, by over 0.02 J/m², in 0 of 40 bare films that keep their phase. The largest gain was 0.00 J/m², or 0% of their mean surface energy. The records give the forms so found, but a film with no such start may have missed as much."], "members": [{"member": "2 layers", "r²SCAN+rVV10": 554.6, "r²SCAN": 462.4, "PBEsol": 406.5, "LDA": 461.7, "one-shot HSE06": 388.4, "HSE06": 388.0}, {"member": "3 layers", "r²SCAN+rVV10": 415.5, "r²SCAN": 348.4, "PBEsol": 309.4, "LDA": 357.2, "one-shot HSE06": 296.6, "HSE06": 295.7}, {"member": "4 layers", "r²SCAN+rVV10": 333.2, "r²SCAN": 279.5, "PBEsol": 249.7, "LDA": 289.8, "one-shot HSE06": 237.4, "HSE06": 236.3}, {"member": "5 layers", "r²SCAN+rVV10": 282.5, "r²SCAN": 236.9, "PBEsol": 212.3, "LDA": 247.4, "one-shot HSE06": 199.8}, {"member": "6 layers", "r²SCAN+rVV10": 248.2, "r²SCAN": 208.4, "PBEsol": 187.2, "LDA": 217.9, "one-shot HSE06": 175.3}, {"member": "8 layers", "r²SCAN+rVV10": 205.1, "r²SCAN": 172.3, "PBEsol": 155.7, "LDA": 181.7, "one-shot HSE06": 143.8}], "agreement": {"margin": 3.0, "all methods": {"on_each_member's_sign": {"agree": 6, "disagree": 0}, "on_each_pair's_order": {"agree": 15, "disagree": 0}}, "r²SCAN against r²SCAN+rVV10": {"on_each_member's_sign": {"agree": 6, "disagree": 0}, "on_each_pair's_order": {"agree": 15, "disagree": 0}, "mean_difference": -55.2, "mean_absolute_difference_as_percent_of_the_mean_size": 16.2, "mean_absolute_difference_in_changes_between_members_as_percent_of_their_mean_size": 16.8}, "PBEsol against r²SCAN+rVV10": {"on_each_member's_sign": {"agree": 6, "disagree": 0}, "on_each_pair's_order": {"agree": 15, "disagree": 0}, "mean_difference": -86.4, "mean_absolute_difference_as_percent_of_the_mean_size": 25.4, "mean_absolute_difference_in_changes_between_members_as_percent_of_their_mean_size": 27.9}, "LDA against r²SCAN+rVV10": {"on_each_member's_sign": {"agree": 6, "disagree": 0}, "on_each_pair's_order": {"agree": 15, "disagree": 0}, "mean_difference": -47.2, "mean_absolute_difference_as_percent_of_the_mean_size": 13.9, "mean_absolute_difference_in_changes_between_members_as_percent_of_their_mean_size": 19.1}, "one-shot HSE06 against r²SCAN+rVV10": {"on_each_member's_sign": {"agree": 6, "disagree": 0}, "on_each_pair's_order": {"agree": 15, "disagree": 0}, "mean_difference": -99.6, "mean_absolute_difference_as_percent_of_the_mean_size": 29.3, "mean_absolute_difference_in_changes_between_members_as_percent_of_their_mean_size": 29.4}, "HSE06 against r²SCAN+rVV10": {"on_each_member's_sign": {"agree": 3, "disagree": 0}, "on_each_pair's_order": {"agree": 3, "disagree": 0}, "mean_difference": -128.0, "mean_absolute_difference_as_percent_of_the_mean_size": 29.4, "mean_absolute_difference_in_changes_between_members_as_percent_of_their_mean_size": 31.5}}}, {"quantity": "the film's gap, in eV", "methods_and_checks": ["Single points, in VASP unless another code is named, on r²SCAN+rVV10 structures that the learned potential PET-MAD searched, at 0 K with static nuclei. One-shot HSE06 is HSE06's energy and levels on r²SCAN+rVV10's orbitals, without self-consistency. The crystals' ionisation energies in HSE06, one-shot or self-consistent, against 9 from photoemission on oxides and GaN: 7% off on average (our mark is 10%), and 3 are too large in size; the changes between them are 71% off (mark 50%), and 24 of 27 go the right way. This missed our marks. A search with twice the effort, from another seed, found a lower form, by over 0.02 J/m², in 0 of 40 bare films that keep their phase. The largest gain was 0.00 J/m², or 0% of their mean surface energy. The records give the forms so found, but a film with no such start may have missed as much. One-shot gaps are wider than self-consistent ones by 10% in TiO2, 32% in CeO2, and within 5% of them in our other compounds that had both."], "members": [{"member": "2 layers", "r²SCAN+rVV10": 1.79, "one-shot HSE06": 3.22, "HSE06": 3.1}, {"member": "3 layers", "r²SCAN+rVV10": 1.51, "one-shot HSE06": 2.9, "HSE06": 2.81}, {"member": "4 layers", "r²SCAN+rVV10": 1.37, "one-shot HSE06": 2.76, "HSE06": 2.68}, {"member": "5 layers", "r²SCAN+rVV10": 1.28, "one-shot HSE06": 2.67}, {"member": "6 layers", "r²SCAN+rVV10": 1.21, "one-shot HSE06": 2.61}, {"member": "8 layers", "r²SCAN+rVV10": 1.12, "one-shot HSE06": 2.53}], "agreement": {"margin": 0.05, "all methods": {"on_each_member's_sign": {"agree": 6, "disagree": 0}, "on_each_pair's_order": {"agree": 15, "disagree": 0}}, "one-shot HSE06 against r²SCAN+rVV10": {"on_each_member's_sign": {"agree": 6, "disagree": 0}, "on_each_pair's_order": {"agree": 15, "disagree": 0}, "mean_difference": 1.4, "mean_absolute_difference_as_percent_of_the_mean_size": 101.6, "mean_absolute_difference_in_changes_between_members_as_percent_of_their_mean_size": 6.2}, "HSE06 against r²SCAN+rVV10": {"on_each_member's_sign": {"agree": 3, "disagree": 0}, "on_each_pair's_order": {"agree": 3, "disagree": 0}, "mean_difference": 1.31, "mean_absolute_difference_as_percent_of_the_mean_size": 83.9, "mean_absolute_difference_in_changes_between_members_as_percent_of_their_mean_size": 2.4}}}, {"quantity": "the crystal's ionisation energy through the film's faces, as their mean, in eV", "methods_and_checks": ["Single points, in VASP unless another code is named, on r²SCAN+rVV10 structures that the learned potential PET-MAD searched, at 0 K with static nuclei. One-shot HSE06 is HSE06's energy and levels on r²SCAN+rVV10's orbitals, without self-consistency. The crystals' ionisation energies in HSE06, one-shot or self-consistent, against 9 from photoemission on oxides and GaN: 7% off on average (our mark is 10%), and 3 are too large in size; the changes between them are 71% off (mark 50%), and 24 of 27 go the right way. This missed our marks. A search with twice the effort, from another seed, found a lower form, by over 0.02 J/m², in 0 of 40 bare films that keep their phase. The largest gain was 0.00 J/m², or 0% of their mean surface energy. The records give the forms so found, but a film with no such start may have missed as much. One-shot gaps are wider than self-consistent ones by 10% in TiO2, 32% in CeO2, and within 5% of them in our other compounds that had both."], "members": [{"member": "2 layers", "r²SCAN+rVV10": 5.77, "one-shot HSE06": 6.86, "HSE06": 6.55}, {"member": "3 layers", "r²SCAN+rVV10": 5.99, "one-shot HSE06": 7.08, "HSE06": 6.8}, {"member": "4 layers", "r²SCAN+rVV10": 6.05, "one-shot HSE06": 7.14, "HSE06": 6.88}, {"member": "5 layers", "r²SCAN+rVV10": 6.06, "one-shot HSE06": 7.15}, {"member": "6 layers", "r²SCAN+rVV10": 6.08, "one-shot HSE06": 7.17}, {"member": "8 layers", "r²SCAN+rVV10": 6.08, "one-shot HSE06": 7.17}], "agreement": {"margin": 0.05, "all methods": {"on_each_member's_sign": {"agree": 6, "disagree": 0}, "on_each_pair's_order": {"agree": 9, "disagree": 0, "too_close_to_tell": 6}}, "one-shot HSE06 against r²SCAN+rVV10": {"on_each_member's_sign": {"agree": 6, "disagree": 0}, "on_each_pair's_order": {"agree": 9, "disagree": 0, "too_close_to_tell": 6}, "mean_difference": 1.09, "mean_absolute_difference_as_percent_of_the_mean_size": 18.2, "mean_absolute_difference_in_changes_between_members_as_percent_of_their_mean_size": 0.0}, "HSE06 against r²SCAN+rVV10": {"on_each_member's_sign": {"agree": 3, "disagree": 0}, "on_each_pair's_order": {"agree": 3, "disagree": 0}, "mean_difference": 0.807, "mean_absolute_difference_as_percent_of_the_mean_size": 13.6, "mean_absolute_difference_in_changes_between_members_as_percent_of_their_mean_size": 17.9}}}, {"quantity": "the mean surface stress, in N/m", "methods_and_checks": ["Single points, in VASP unless another code is named, on r²SCAN+rVV10 structures that the learned potential PET-MAD searched, at 0 K with static nuclei. One-shot HSE06 is HSE06's energy and levels on r²SCAN+rVV10's orbitals, without self-consistency. It hasn't been checked against measurements. A search with twice the effort, from another seed, found a lower form, by over 0.02 J/m², in 0 of 40 bare films that keep their phase. The largest gain was 0.00 J/m², or 0% of their mean surface energy. The records give the forms so found, but a film with no such start may have missed as much."], "members": [{"member": "2 layers", "r²SCAN+rVV10": -2.14}, {"member": "3 layers", "r²SCAN+rVV10": -1.44}, {"member": "4 layers", "r²SCAN+rVV10": -1.22}, {"member": "5 layers", "r²SCAN+rVV10": -1.14}, {"member": "6 layers", "r²SCAN+rVV10": -1.16}, {"member": "8 layers", "r²SCAN+rVV10": -1.04}]}]}